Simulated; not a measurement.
{"title": "A matched pair for the selective deposition of HfO₂: Hf(OtBu)₄, with SiMe₃(NMe₂) as the inhibitor, on Ru(0001) and on HfO₂", "precursor": "Hf(OtBu)₄ [tetrakis(tert-butoxo)hafnium]", "inhibitor": "SiMe₃(NMe₂) [(dimethylamino)trimethylsilane]", "co-reactant": "H₂O [water]", "series": ["Selective deposition: each precursor, after SiMe₃(NMe₂) [(dimethylamino)trimethylsilane], on two surfaces. The first is bare Ru(0001), and the second is amorphous HfO₂ with 6.7 OH per nm²", "Selective deposition: Hf(OtBu)₄ [tetrakis(tert-butoxo)hafnium], after each inhibitor, on two surfaces. The first is bare Ru(0001), and the second is amorphous HfO₂ with 6.7 OH per nm²"], "method": "Plane-wave PAW DFT, on periodic slabs. Learned potentials quenched any glass and proposed the poses and paths, and r²SCAN+rVV10 refined the lowest, so it gives the structures, bond lengths and charges. The other functionals' energies are single points on those structures, with hybrids only where the slab has a gap. A lower pose or path may exist, and only a few sorts of first reaction were searched. On a layer those were up to three sorts at what is left of the surface, and one attack on the inhibitor.", "known_errors": "Such calculations failed our test of whether they predict a measured selectivity. A kinetic rule, which we fixed beforehand, turned their energies into a call of growth on one surface, on the other, or with no selectivity. It was right for 22 of 50 published cases (44%), where always saying “no selectivity” is right for 25. Of the 25 selective cases it got 6 and had 3 backwards, and it called 9 of the other 25 selective. Where all the functionals agreed it was right for 19 of 38. On 24 further cases it got 11, as does that same guess. This tests the slabs, the energies and that rule together, and says nothing of any one energy's accuracy. The simpler comparisons of rates that are given here weren't tested themselves, and neither they nor the methods' agreement should be read as a forecast of whether or where a film grows. Each surface is one small, ideal patch, which is taken to stay as it is. A rate is that of the most reactive site that was found, however scarce, so a face with few such sites can seem as reactive as one with many. Steps, grain boundaries, dirt, later reactions, the precursor's decomposition in the gas and the growth of nuclei are left out, so a ratio of first steps' rates isn't a film's selectivity. This method's transition states missed our check against measurements: r²SCAN+rVV10 put 18 of 19, mostly of small molecules on silicon and metals, lower against the gas than experiments do, and was off by 0.38 eV on average (76% of their mean size, or 3.7 decades in a rate at 250 °C), and rev-vdW-DF2 by 0.30 eV (59%). A second check judged r²SCAN+rVV10's mean errors by pass marks that we fixed beforehand. Its measurements are mostly of small molecules, and its desorptions mostly of weakly bound ones, near 200 K. The 55 free-energy barriers to desorption from metals were 22% off, mostly too high, which passes, but is no better than guessing one value for all (rev-vdW-DF2 was 30% off, mostly too low, and misses). Without Au and Ag r²SCAN+rVV10's error is 32%, which would miss. The 31 on bare oxides and graphite were 18% off, which passes (rev-vdW-DF2 was 29% off, and misses). The 20 prefactors of desorption were 1.5 decades off, mostly too high, which only just passes, but is no better than guessing one value for all. The 16 free-energy barriers to a first reaction on metals were 26% off, mostly too low, which misses (rev-vdW-DF2 was 26% off, mostly too low, and misses). The 14 free-energy barriers to a layer's decomposition on metals were 51% off, mostly too high, which misses, and is no better than guessing one value for all (rev-vdW-DF2 was 50% off, and misses). The worst was four times too high, in a perfect layer that left its fragments no free site, and 3 more layers gave no value. The 10 chances that a precursor reacts at a collision were 4.2 decades off, too high in 8, which misses, and is no better than guessing one value for all (rev-vdW-DF2 was 4.0 decades off, too high in 8, and misses). About half of those references are our estimates from the dose that saturates a face, whereas the calculation is for its best site. The 12 chances that H₂ or CH₄ reacts at a collision with a metal were 1.6 decades off, too high in 12, which passes (rev-vdW-DF2 was 1.0 decades off, too high in 10, and passes). The 43 full layers' densities were 27% off, which misses. On metals the outcome was right for 42 of 43 molecules that react on heating, and 18 of 27 that leave whole, which misses. Another 5 of its slowest cases hadn't ended. No rate was checked for a precursor of Mo, Ru or Hf, on a native oxide, or for any precursor on a layer.", "definitions": "Energies are electronic ones, in eV, with no zero-point term. A binding energy, a top and a reaction energy count from the surface and the molecule apart, and are negative where they lie lower. A reaction's top is its highest saddle, or what stands in for one, and its products may lie higher still. Its barrier is that top above the whole molecule's bound state, as it's given. No barrier was searched between that state and the gas or a path's start, so the desorption barrier is taken as the binding's size. A reaction's values are those of the site where its path was followed, and its product may lie lower at another. A table of the fastest reaction's rates takes each method's own fastest at each temperature. But on a layer each reaction's way in from the gas was followed too, and gives the top where it's the harder step. A layer's loss counts from the intact layer, with any co-reactant apart. It's that of one of the better-held molecules, so a weaker one may go sooner, and the last ones later. A method that has no value for it is given r²SCAN+rVV10's in the fates. Those and the uptakes are a freshly dosed layer's, before any co-reactant. A star marks what is bound to the surface, and ·H a molecule or ligand that has taken up a hydrogen.", "rates": {"about": "Rates are by transition-state theory, from each named method's energies on r²SCAN+rVV10's structures, with a value for each temperature. The spread is the range of the methods' logarithms. rev-vdW-DF2 and optB88-vdW are close kin, so their agreement shows little. Gases are ideal, with their translation, rigid rotation, symmetry number and spin. Calculated vibrations are r²SCAN+rVV10's harmonic ones, of the whole molecule and of the surface's light atoms that it engages. A small imaginary one counts as real, and any under 50 cm⁻¹ is raised to that. Estimated vibrations come from a rule of ours, which turns a gas's rigid motions into soft vibrations and is fitted to calculated ones, so their prefactors are only typical ones. On 919 calculated states, most of them outside that fit, it misses the free energy's thermal part by 12% on average (about 13-fold in a rate at 280 °C), and by far more with bulky ligands, so it's shifted to match a like calculated state where there is one. For a bulky precursor that is bonded or reacting on an insulator's layer, that shift instead comes from fits of ours to how tightly its structure is held, made on about 4,000 calculated states. With each face left out in turn, they miss those states' thermal part by 5% on average (about threefold in a rate at 250 °C). They're less sure in the most crowded states, and at a top that is no saddle. On a conductor's layer the same fits are used, and are less sure, since they were made on insulators. They're corrected there by half of their mean miss on the clean face, for that precursor or else for others. Every site is taken to cover 0.2 nm², to match the calculated one, to ignore its neighbours and to trap each molecule that strikes it while it's empty. Desorption follows from that by detailed balance. “At once” marks a constant over kT/h, about 10¹³ s⁻¹, where this theory fails and no spread is given. A reaction's rate is how fast an unreacted site is converted for good, if that were its only reaction. A product can fall back until its by-product leaves, or until a further step uses it up, which is assumed to take a second. Only the time that a site spends unreacted is counted, so a rate can exceed that step's. A layer's group that leaves as a molecule counts as lost only once it's in the gas. An H atom that splits off an arriving molecule on a metal is assumed not to return. The rate includes the wait for a molecule, so it can't exceed the collisions, and methods that all reach that limit may still differ on the barrier. Tunnelling, other conformers and a weakly bound molecule's free gliding are left out, so the spread isn't the whole error. These are single steps on an ideal face, and not rates of growth.", "celsius": [150, 250, 350], "pressures_Pa": {"precursor": 10, "inhibitor": 100, "co-reactant": 100}}, "surfaces": {"Ru(0001)": {"is": "bare Ru(0001)", "work_function_eV": {"r²SCAN+rVV10": 5.14}}, "HfO₂": {"is": "amorphous HfO₂ with 6.7 OH per nm²", "note": "This is one patch of 1.2 nm² of one glass, whose sites differ from each other and from other patches'.", "slab's_band_edges_from_the_vacuum_eV": {"r²SCAN+rVV10": {"highest_filled": -5.68, "lowest_empty": -1.39}, "HSE06-D3(BJ)": {"highest_filled": -6.37, "lowest_empty": -1.07}}}}, "precursor_on_the_clean_surfaces": {"Ru(0001)": {"whole_molecule": {"held_by": "4 bonds between its Hf and the face's Ru and 2 bonds between its O and the face's Ru", "shortest_distances_Å": {"its Hf to the face's Ru": 2.95, "its O to the face's Ru": 2.15}, "its_most_stretched_bond": "Hf–O, by 13%", "bader_charge_of_the_bound_molecule_e": -0.07, "binding_energy_eV": {"r²SCAN+rVV10": -2.9, "rev-vdW-DF2": -2.1, "optB88-vdW": -2.38, "spread": "0.80 eV (28%)"}, "vibrations": "calculated", "desorption": {"log10_prefactor_per_second_at_250_C": 22.7, "log10_rate_constant_per_second": {"r²SCAN+rVV10": [-12.5, -5.8, -1.2], "rev-vdW-DF2": [-3.0, 2.0, 5.3], "optB88-vdW": [-6.2, -0.7, 3.0], "spread": [9.5, 7.8, 6.5]}}}, "fastest_reaction_by_r²SCAN+rVV10_at_250_C": {"equation": "Hf(OtBu)₄ → C₁₆H₃₅HfO₄* + H*, by C–H scission", "sort": "scission of one of its C–H bonds", "lengths_at_its_top_Å": {"C–H, parting": 1.55}, "bader_charge_of_the_gas's_atoms_at_its_end_e": -0.62, "barrier_eV": {"r²SCAN+rVV10": 0.58, "rev-vdW-DF2": 0.55, "optB88-vdW": 0.66, "spread": "0.11 eV (19%)"}, "top_eV": {"r²SCAN+rVV10": -2.32, "rev-vdW-DF2": -1.55, "optB88-vdW": -1.72, "spread": "0.77 eV (33%)"}, "reaction_energy_eV": {"r²SCAN+rVV10": -3.14, "rev-vdW-DF2": -2.28, "optB88-vdW": -2.42, "spread": "0.86 eV (27%)"}, "vibrations": "calculated and estimated", "log10_prefactor_per_second_at_250_C": 13.2}, "log10_rate_of_the_fastest_reaction_per_site_per_second": {"r²SCAN+rVV10": [4.1, 4.0, 4.0], "rev-vdW-DF2": [4.1, 4.0, 4.0], "optB88-vdW": [4.1, 4.0, 4.0], "spread": [0.0, 0.0, 0.0]}, "other_reactions": [{"equation": "Hf(OtBu)₄ → Hf(OtBu)₃* + OtBu*", "doubts": ["Some of these results are doubtful; see the notes after them."], "r²SCAN+rVV10": {"reaction_energy_eV": -3.35}, "notes_on_the_results": {"doubts": ["Another proposed path, which might be lower, came to nothing in DFT.", "Its saddle is very loose, or another motion's.", "On its path the molecule comes near its periodic image, so the values include that contact.", "Its reaction energy is that of a lower form of the product, to which no way was calculated."]}}]}, "HfO₂": {"cell": "2.39 nm², 210 atoms before the gas, 1×1 k-points and 540 eV", "whole_molecule": {"held_by": "2 bonds between its Hf and the face's O, 1 bond between its O and the face's Hf and 3 hydrogen bonds between its O and the face's H", "shortest_distances_Å": {"its Hf to the face's O": 2.16, "its O to the face's Hf": 2.27, "its O to the face's H": 1.61}, "its_most_stretched_bond": "Hf–O, by 17%", "bader_charge_of_the_bound_molecule_e": 0.02, "binding_energy_eV": {"r²SCAN+rVV10": -2.5, "rev-vdW-DF2": -1.85, "optB88-vdW": -2.44, "HSE06-D3(BJ)": -2.52, "ωB97M-V": -2.71, "spread": "0.86 eV (34%)"}, "vibrations": "calculated", "desorption": {"log10_prefactor_per_second_at_250_C": 25.4, "log10_rate_constant_per_second": {"r²SCAN+rVV10": [-3.1, 2.4, 6.1], "rev-vdW-DF2": [4.8, 8.7, 11.4], "optB88-vdW": [-2.4, 3.0, 6.5], "HSE06-D3(BJ)": [-3.2, 2.3, 6.0], "ωB97M-V": [-5.5, 0.4, 4.4], "spread": [10.3, 8.3, 7.0]}}}, "fastest_reaction_by_r²SCAN+rVV10_at_250_C": {"equation": "O–H* + Hf(OtBu)₄ → O–Hf(OtBu)₃* + tBuOH", "sort": "exchange of its OtBu with the face's O–H", "lengths_at_its_top_Å": {"O–H, parting": 1.21, "H–O, forming": 1.22, "Hf–O, forming": 2.18}, "barrier_eV": {"r²SCAN+rVV10": 0.43, "rev-vdW-DF2": 0.34, "optB88-vdW": 0.39, "HSE06-D3(BJ)": 0.38, "ωB97M-V": 0.58, "spread": "0.24 eV (56%)"}, "top_eV": {"r²SCAN+rVV10": -2.08, "rev-vdW-DF2": -1.5, "optB88-vdW": -2.05, "HSE06-D3(BJ)": -2.13, "ωB97M-V": -2.12, "spread": "0.63 eV (30%)"}, "reaction_energy_with_the_by_product_in_the_gas_eV": {"r²SCAN+rVV10": -1.41, "rev-vdW-DF2": -1.07, "optB88-vdW": -1.36, "HSE06-D3(BJ)": -1.52, "ωB97M-V": -1.38, "spread": "0.45 eV (32%)"}, "desorption_barrier_of_the_by_product_eV": {"r²SCAN+rVV10": 0.82, "rev-vdW-DF2": 0.6, "optB88-vdW": 0.87, "HSE06-D3(BJ)": 0.81, "ωB97M-V": 0.93, "spread": "0.33 eV (40%)"}, "vibrations": "calculated", "log10_prefactor_per_second_at_250_C": 13.3, "notes_on_the_results": {"doubts": ["A neighbouring proton served, and at the path's end its group hasn't got the reacting group's own in return."]}}, "log10_rate_of_the_fastest_reaction_per_site_per_second": {"r²SCAN+rVV10": [4.1, 4.0, 4.0], "rev-vdW-DF2": [4.1, 4.0, 3.7], "optB88-vdW": [4.1, 4.0, 4.0], "HSE06-D3(BJ)": [4.1, 4.0, 4.0], "ωB97M-V": [4.1, 4.0, 4.0], "spread": [0.0, 0.0, 0.3]}, "other_reactions": [{"equation": "Hf(OtBu)₄ → Hf(OtBu)₃* + OtBu*", "doubts": ["Its top is the highest structure on the lowest way through all that DFT's search calculated, and may be no true saddle.", "Some of these results are doubtful; see the notes after them."], "r²SCAN+rVV10": {"reaction_energy_eV": -1.97}, "notes_on_the_results": {"doubts": ["At 250 °C its product mostly falls back.", "Its reaction energy is that of a lower form of the product, to which no way was calculated."]}}]}}, "inhibitor_on_the_clean_surfaces": {"Ru(0001)": {"cell": "1.01 nm², 64 atoms before the gas, 3×3 k-points and 510 eV", "whole_molecule": {"held_by": "1 bond between its N and the face's Ru", "shortest_distances_Å": {"its N to the face's Ru": 2.35}, "its_most_stretched_bond": "Si–N, by 5%", "bader_charge_of_the_bound_molecule_e": 0.03, "binding_energy_eV": {"r²SCAN+rVV10": -1.45, "rev-vdW-DF2": -1.1, "optB88-vdW": -1.15, "spread": "0.35 eV (24%)"}, "vibrations": "calculated", "desorption": {"log10_prefactor_per_second_at_250_C": 18.7, "log10_rate_constant_per_second": {"r²SCAN+rVV10": [1.7, 5.0, 7.2], "rev-vdW-DF2": [5.9, 8.4, 10.0], "optB88-vdW": [5.3, 7.9, 9.6], "spread": [4.2, 3.4, 2.8]}}}, "fastest_reaction_by_r²SCAN+rVV10_at_250_C": {"equation": "SiMe₃(NMe₂) → C₅H₁₄NSi* + H*, by C–H scission", "doubts": ["Some of these results are doubtful; see the notes after them."], "sort": "scission of one of its C–H bonds", "lengths_at_its_top_Å": {"C–H, parting": 1.45}, "bader_charge_of_the_gas's_atoms_at_its_end_e": -0.6, "barrier_eV": {"r²SCAN+rVV10": 0.3, "rev-vdW-DF2": 0.34, "optB88-vdW": 0.47, "spread": "0.17 eV (57%)"}, "top_eV": {"r²SCAN+rVV10": -1.16, "rev-vdW-DF2": -0.77, "optB88-vdW": -0.69, "spread": "0.47 eV (41%)"}, "reaction_energy_eV": {"r²SCAN+rVV10": -2.25, "rev-vdW-DF2": -1.81, "optB88-vdW": -1.68, "spread": "0.57 eV (25%)"}, "vibrations": "calculated", "log10_prefactor_per_second_at_250_C": 12.0, "notes_on_the_results": {"doubts": ["Its reaction energy is that of a lower form of the product, to which no way was calculated."]}}, "log10_rate_of_the_fastest_reaction_per_site_per_second": {"r²SCAN+rVV10": [5.4, 5.3, 5.3], "rev-vdW-DF2": [5.4, 5.3, 5.1], "optB88-vdW": [5.4, 5.2, 4.7], "spread": [0.0, 0.1, 0.6]}, "other_reactions": [{"equation": "SiMe₃(NMe₂) → SiMe₃* + NMe₂*", "doubts": ["Some of these results are doubtful; see the notes after them."], "r²SCAN+rVV10": {"reaction_energy_eV": -2.14}, "notes_on_the_results": {"doubts": ["No path was found.", "On its path the molecule comes near its periodic image, so the values include that contact.", "Its reaction energy is that of a lower form of the product, to which no way was calculated."]}}]}, "HfO₂": {"cell": "1.19 nm², 105 atoms before the gas, 1×1 k-points and 540 eV", "whole_molecule": {"held_by": "1 bond between its N and the face's Hf", "shortest_distances_Å": {"its N to the face's Hf": 2.73}, "its_most_stretched_bond": "Si–N, by 4%", "bader_charge_of_the_bound_molecule_e": 0.02, "binding_energy_eV": {"r²SCAN+rVV10": -1.17, "rev-vdW-DF2": -0.89, "optB88-vdW": -1.18, "HSE06-D3(BJ)": -1.27, "ωB97M-V": -1.31, "spread": "0.42 eV (36%)"}, "vibrations": "calculated", "desorption": {"log10_prefactor_per_second_at_250_C": 19.3, "log10_rate_constant_per_second": {"r²SCAN+rVV10": [6.9, 9.3, 10.9], "rev-vdW-DF2": [10.4, 12.1, "at once"], "optB88-vdW": [6.9, 9.3, 10.9], "HSE06-D3(BJ)": [5.8, 8.4, 10.1], "ωB97M-V": [5.3, 8.0, 9.8], "spread": [5.1, 4.1, null]}}}, "fastest_reaction_by_r²SCAN+rVV10_at_250_C": {"equation": "O–H* + SiMe₃(NMe₂) → O–SiMe₃* + HNMe₂", "sort": "exchange of its NMe₂ with the face's O–H", "lengths_at_its_top_Å": {"O–H, parting": 1.67, "H–N, forming": 1.04, "Si–O, forming": 1.85}, "barrier_eV": {"r²SCAN+rVV10": 0.76, "rev-vdW-DF2": 0.59, "optB88-vdW": 0.73, "HSE06-D3(BJ)": 0.84, "ωB97M-V": 0.98, "spread": "0.39 eV (51%)"}, "top_eV": {"r²SCAN+rVV10": -0.41, "rev-vdW-DF2": -0.29, "optB88-vdW": -0.45, "HSE06-D3(BJ)": -0.43, "ωB97M-V": -0.33, "spread": "0.16 eV (39%)"}, "reaction_energy_with_the_by_product_in_the_gas_eV": {"r²SCAN+rVV10": -0.96, "rev-vdW-DF2": -0.85, "optB88-vdW": -0.94, "HSE06-D3(BJ)": -1.02, "ωB97M-V": -0.95, "spread": "0.17 eV (18%)"}, "desorption_barrier_of_the_by_product_eV": {"r²SCAN+rVV10": 0.95, "rev-vdW-DF2": 0.84, "optB88-vdW": 1.01, "HSE06-D3(BJ)": 0.97, "ωB97M-V": 0.93, "spread": "0.17 eV (18%)"}, "vibrations": "calculated", "log10_prefactor_per_second_at_250_C": 11.8}, "log10_rate_of_the_fastest_reaction_per_site_per_second": {"r²SCAN+rVV10": [1.0, 0.4, -0.1], "rev-vdW-DF2": [-0.4, -0.8, -1.0], "optB88-vdW": [1.5, 0.7, 0.2], "HSE06-D3(BJ)": [1.0, 0.5, 0.0], "ωB97M-V": [-0.3, -0.4, -0.8], "spread": [1.9, 1.5, 1.2]}, "other_reactions": [{"equation": "SiMe₃(NMe₂) → SiMe₃* + NMe₂*, with further changes of bonds", "doubts": ["Some of these results are doubtful; see the notes after them."], "r²SCAN+rVV10": {"reaction_energy_eV": -1.41}, "notes_on_the_results": {"doubts": ["Bonds other than its own changed too, and the energies include that.", "Its reaction energy is that of a lower form of the product, to which no way was calculated."]}}]}}, "inhibitor_layers": {"Ru(0001)": {"form": "a layer of SiC₅H₁₄N from SiMe₃(NMe₂), held by C–Ru and N–Ru bonds (SiMe₃(NMe₂) → SiC₅H₁₄N* + ½ H₂)", "molecules_in_the_cell": 3, "molecules_per_nm2": 1.9, "height_Å": 5.4, "bonds_to_the_face": {"C–Ru": {"for_each_molecule": 3.0, "mean_Å": 2.33}, "N–Ru": {"for_each_molecule": 1.0, "mean_Å": 2.34}}, "share_of_the_face_hidden_from_above": 0.8, "widest_opening_from_above_Å": 1.8, "widest_opening_with_one_missing_Å": 7.6, "energy_of_adding_the_first_eV": {"r²SCAN+rVV10": -1.65, "rev-vdW-DF2": -1.35, "optB88-vdW": -1.29, "spread": "0.36 eV (22%)"}, "loss_by_heat": {"equation": "C₅H₁₄NSi* → CH₂* + C₄H₁₂NSi*", "doubts": ["Only the scission of one of each molecule's Si–C bonds was searched. Its other bonds may part far sooner.", "Some of these results are doubtful; see the notes after them."], "top_eV": {"r²SCAN+rVV10": 0.25, "rev-vdW-DF2": 0.23, "optB88-vdW": 0.3, "spread": "0.07 eV (28%)"}, "reaction_energy_eV": {"r²SCAN+rVV10": -0.73, "rev-vdW-DF2": -0.68, "optB88-vdW": -0.59, "spread": "0.14 eV (19%)"}, "vibrations": "calculated and estimated", "log10_rate_of_crossing_its_top_per_molecule_per_second": {"r²SCAN+rVV10": [10.1, 10.6, 11.0], "rev-vdW-DF2": [10.3, 10.8, 11.1], "optB88-vdW": [9.4, 10.1, 10.5], "spread": [0.9, 0.7, 0.6]}, "notes_on_the_results": {"doubts": ["By r²SCAN+rVV10 at 250 °C its product mostly falls back, so its rate of crossing is an upper limit on its decomposing by this path.", "Another proposed path, which might be lower, came to nothing in DFT.", "In C₅H₁₄NSi* → CH₂* + C₄H₁₂NSi* nothing was followed to the gas. Its products were reached by no joined path, and may still lie far above their lowest places. So the molecule may decompose nearly as fast as it crosses that top.", "Its reaction energy is that of a lower form of the product, to which no way was calculated."]}}, "loss_by_H₂O": {"equation": "C₅H₁₄NSi* + H₂O → SiMe₃(NMe₂) + OH*", "doubts": ["Some of these results are doubtful; see the notes after them."], "top_eV": {"r²SCAN+rVV10": 0.43, "rev-vdW-DF2": 0.57, "optB88-vdW": 0.48, "spread": "0.14 eV (33%)"}, "reaction_energy_with_the_by_product_in_the_gas_eV": {"r²SCAN+rVV10": 0.86, "rev-vdW-DF2": 0.68, "optB88-vdW": 0.64, "spread": "0.22 eV (26%)"}, "the_same_with_the_product_settled_to_a_lower_form_which_the_rates_do_not_use_eV": {"r²SCAN+rVV10": 0.73, "rev-vdW-DF2": 0.61, "optB88-vdW": 0.6, "spread": "0.13 eV (18%)"}, "vibrations": "calculated", "log10_rate_per_molecule_per_second": {"r²SCAN+rVV10": [-1.7, -0.8, -0.2], "rev-vdW-DF2": [-3.2, -2.1, -1.3], "optB88-vdW": [-2.2, -1.3, -0.6], "spread": [1.5, 1.3, 1.1]}, "notes_on_the_results": {"doubts": ["The layer is crowded, in that its weakest molecule gains 0.4 eV less than a lone one in r²SCAN+rVV10. Any one molecule's loss can relieve that, so a fast loss may only thin the layer."]}}}, "HfO₂": {"height_Å": 3.5, "bonds_to_the_face": {"Si–O": {"for_each_molecule": 1.0, "mean_Å": 1.66}}, "share_of_the_face_hidden_from_above": 0.76, "widest_opening_from_above_Å": 3.5, "widest_opening_with_one_missing_Å": 5.1, "face's_protons_left_in_the_cell": {"O–H": 5}, "energy_of_adding_the_first_eV": {"r²SCAN+rVV10": -1.02, "rev-vdW-DF2": -0.89, "optB88-vdW": -1.01, "HSE06-D3(BJ)": -1.08, "ωB97M-V": -1.03, "spread": "0.19 eV (19%)"}, "loss_by_heat": {"equation": "C₃H₉OSi* + H* → C₃H₁₀OSi", "top_eV": {"r²SCAN+rVV10": 0.8, "rev-vdW-DF2": 0.73, "optB88-vdW": 0.74, "HSE06-D3(BJ)": 0.8, "ωB97M-V": 0.88, "spread": "0.15 eV (19%)"}, "note": "In r²SCAN+rVV10 its top is crossed far faster than this, and the rate is set by the escape of what leaves.", "reaction_energy_with_the_by_product_adsorbed_eV": {"r²SCAN+rVV10": 0.79, "rev-vdW-DF2": 0.72, "optB88-vdW": 0.72, "HSE06-D3(BJ)": 0.78, "ωB97M-V": 0.82, "spread": "0.10 eV (13%)"}, "reaction_energy_with_the_by_product_in_the_gas_eV": {"r²SCAN+rVV10": 2.28, "rev-vdW-DF2": 2.02, "optB88-vdW": 2.25, "HSE06-D3(BJ)": 2.31, "ωB97M-V": 2.36, "spread": "0.34 eV (15%)"}, "vibrations": "calculated", "log10_rate_per_molecule_per_second": {"r²SCAN+rVV10": [-7.8, -2.8, 0.5], "rev-vdW-DF2": [-4.7, -0.3, 2.6], "optB88-vdW": [-7.4, 0.8], "HSE06-D3(BJ)": [-8.2, -3.1, 0.3], "ωB97M-V": [-8.7, -3.6, -0.1]}}, "loss_by_H₂O": {"equation": "C₃H₉OSi* + H₂O → C₃H₁₀OSi + OH*", "top_eV": {"r²SCAN+rVV10": 0.07, "rev-vdW-DF2": 0.14, "optB88-vdW": 0.12, "HSE06-D3(BJ)": 0.21, "ωB97M-V": 0.15, "spread": "0.14 eV"}, "reaction_energy_with_the_by_product_in_the_gas_eV": {"r²SCAN+rVV10": 0.47, "rev-vdW-DF2": 0.45, "optB88-vdW": 0.6, "HSE06-D3(BJ)": 0.62, "ωB97M-V": 0.55, "spread": "0.17 eV (36%)"}, "vibrations": "calculated", "log10_rate_per_molecule_per_second": {"r²SCAN+rVV10": [0.6, 1.0, 1.1], "rev-vdW-DF2": [0.1, 0.3, 0.5], "optB88-vdW": [0.1, 0.5, 0.7], "HSE06-D3(BJ)": [-0.7, -0.3, 0.0], "ωB97M-V": [-0.4, 0.3, 0.5], "spread": [1.3, 1.3, 1.1]}}}}, "precursor_on_a_full_layer": {"Ru(0001)": {"note": "These take the layer as given, though r²SCAN+rVV10 doesn't show it to stay at 150 or 250 or 350 °C.", "whole_molecule": {"held_by": "no bond or hydrogen bond, going by distances", "shortest_distances_Å": {"its Hf to an inhibitor's H": 2.95}, "height_of_its_Hf_above_the_undisturbed_layer's_highest_heavy_atom_Å": 3.1, "bader_charge_of_the_bound_molecule_e": 0.0, "binding_energy_eV": {"r²SCAN+rVV10": -0.8, "rev-vdW-DF2": -0.64, "optB88-vdW": -1.03, "spread": "0.39 eV (49%)"}, "vibrations": "estimated", "desorption": {"log10_rate_constant_per_second": {"r²SCAN+rVV10": [12.6, "at once", "at once"], "rev-vdW-DF2": ["at once", "at once", "at once"], "optB88-vdW": [9.9, 12.0, "at once"]}}}, "fastest_reaction_by_r²SCAN+rVV10_at_250_C": {"equation": "Hf(OtBu)₄ → C₁₆H₃₅HfO₄* + H*, by C–H scission", "doubts": ["Some of these results are doubtful; see the notes after them."], "sort": "scission of one of its C–H bonds", "lengths_at_its_top_Å": {"C–H, parting": 1.58}, "barrier_eV": {"r²SCAN+rVV10": 1.32, "rev-vdW-DF2": 1.4, "optB88-vdW": 1.31, "spread": "0.09 eV (7%)"}, "top_eV": {"r²SCAN+rVV10": 0.52, "rev-vdW-DF2": 0.77, "optB88-vdW": 0.28, "spread": "0.49 eV (94%)"}, "reaction_energy_eV": {"r²SCAN+rVV10": -0.47, "rev-vdW-DF2": -0.07, "optB88-vdW": -0.45, "spread": "0.40 eV (85%)"}, "vibrations": "estimated", "log10_prefactor_per_second_at_250_C": 12.0, "notes_on_the_results": {"doubts": ["By r²SCAN+rVV10 at 250 °C its H could return within a second, so its rate holds only if that H is carried off.", "Its saddle wasn't followed down to the reactants and the products.", "The search moved inhibitors by up to 3.1 Å across the face, and the energies include that. No barrier to those moves was calculated, so the layer may block more than this shows."]}}, "log10_rate_of_the_fastest_reaction_per_site_per_second": {"r²SCAN+rVV10": [-9.9, -9.0, -8.3], "rev-vdW-DF2": [-12.8, -11.4, -10.3], "optB88-vdW": [-7.0, -6.7, -6.4], "spread": [5.8, 4.7, 3.9]}}, "HfO₂": {"note": "These take the layer as given, though r²SCAN+rVV10 doesn't show it to stay at 350 °C.", "cell": "1.19 nm², with 141 atoms in the slab and its layer, 1×1 k-points and a cutoff of 540 eV", "doubts": ["Some of these results are doubtful; see the notes after them."], "not_searched": ["The clean face's reaction Hf(OtBu)₄ → Hf(OtBu)₃* + OtBu* wasn't searched here."], "whole_molecule": {"held_by": "no bond or hydrogen bond, going by distances", "shortest_distances_Å": {"its H to an inhibitor's H": 2.13}, "height_of_its_Hf_above_the_undisturbed_layer's_highest_heavy_atom_Å": 1.6, "bader_charge_of_the_bound_molecule_e": 0.0, "binding_energy_eV": {"r²SCAN+rVV10": -0.98, "rev-vdW-DF2": -0.83, "optB88-vdW": -1.4, "HSE06-D3(BJ)": -1.09, "ωB97M-V": -1.14, "spread": "0.57 eV (58%)"}, "vibrations": "estimated", "desorption": {"log10_prefactor_per_second_at_250_C": 20.8, "log10_rate_constant_per_second": {"r²SCAN+rVV10": [10.5, 12.5, "at once"], "rev-vdW-DF2": [12.2, "at once", "at once"], "optB88-vdW": [5.5, 8.4, 10.4], "HSE06-D3(BJ)": [9.2, 11.4, 12.9], "ωB97M-V": [8.5, 10.9, 12.5], "spread": [6.7, null, null]}}}, "fastest_reaction_by_r²SCAN+rVV10_at_250_C": {"equation": "O–H* + Hf(OtBu)₄ → O–Hf(OtBu)₃* + tBuOH", "doubts": ["Some of these results are doubtful; see the notes after them."], "sort": "exchange of its OtBu with the face's O–H", "lengths_at_its_top_Å": {"O–H, parting": 1.2, "H–O, forming": 1.23, "Hf–O, forming": 2.18}, "barrier_eV": {"r²SCAN+rVV10": 1.49, "rev-vdW-DF2": 1.58, "optB88-vdW": 1.42, "HSE06-D3(BJ)": 1.63, "ωB97M-V": 1.48, "spread": "0.21 eV (14%)"}, "top_eV": {"r²SCAN+rVV10": 0.51, "rev-vdW-DF2": 0.75, "optB88-vdW": 0.02, "HSE06-D3(BJ)": 0.54, "ωB97M-V": 0.34, "spread": "0.73 eV (143%)"}, "reaction_energy_with_the_by_product_in_the_gas_eV": {"r²SCAN+rVV10": 0.69, "rev-vdW-DF2": 0.74, "optB88-vdW": 0.28, "HSE06-D3(BJ)": 0.56, "ωB97M-V": 0.53, "spread": "0.46 eV (67%)"}, "desorption_barrier_of_the_by_product_eV": {"r²SCAN+rVV10": 0.54, "rev-vdW-DF2": 0.33, "optB88-vdW": 0.63, "HSE06-D3(BJ)": 0.4, "ωB97M-V": 0.68, "spread": "0.35 eV (65%)"}, "vibrations": "calculated and estimated", "log10_prefactor_per_second_at_250_C": 10.4, "notes_on_the_results": {"doubts": ["Its saddle wasn't followed down to the reactants and the products.", "The search drew one of the face's own O atoms 2.2 Å up, and the energies include that. No barrier to that was calculated.", "The search drew one of the face's own O atoms 2.3 Å up in the products, and the energies include that. No barrier to that was calculated.", "Other bonds changed too, or an inhibitor was pushed up, and the energies include that."]}}, "log10_rate_of_the_fastest_reaction_per_site_per_second": {"r²SCAN+rVV10": [-12.5, -11.4, -10.6], "rev-vdW-DF2": [-15.3, -13.7, -12.5], "optB88-vdW": [-6.7, -6.7, -6.6], "HSE06-D3(BJ)": [-12.8, -11.7, -10.8], "ωB97M-V": [-10.4, -9.7, -9.2], "spread": [8.6, 7.0, 5.9]}, "other_reactions": [{"equation": "O–[C₃H₉Si]* + Hf(OtBu)₄ → O–Hf(OtBu)₃* + [C₃H₉Si]OtBu, where the inhibitor's group is in square brackets", "r²SCAN+rVV10": {"reaction_energy_with_the_by_product_in_the_gas_eV": -0.38}}], "notes_on_the_results": {"doubts": ["The bound precursor comes within 2.7 Å of its periodic image, so its energy includes that contact."]}}}, "precursor_on_a_layer_with_one_molecule_missing": {"Ru(0001)": {"note": "These take the layer as given, though r²SCAN+rVV10 doesn't show it to stay at 150 or 250 or 350 °C.", "doubts": ["Some of these results are doubtful; see the notes after them."], "whole_molecule": {"held_by": "no bond or hydrogen bond, going by distances", "shortest_distances_Å": {"its H to the face's Ru": 2.22}, "height_of_its_Hf_above_the_undisturbed_layer's_highest_heavy_atom_Å": 1.7, "bader_charge_of_the_bound_molecule_e": -0.1, "binding_energy_eV": {"r²SCAN+rVV10": -1.24, "rev-vdW-DF2": -0.97, "optB88-vdW": -1.5, "spread": "0.53 eV (43%)"}, "vibrations": "estimated", "desorption": {"log10_prefactor_per_second_at_250_C": 20.8, "log10_rate_constant_per_second": {"r²SCAN+rVV10": [7.4, 10.0, 11.7], "rev-vdW-DF2": [10.6, 12.6, "at once"], "optB88-vdW": [4.2, 7.4, 9.6], "spread": [6.4, 5.2, null]}}}, "fastest_reaction_by_r²SCAN+rVV10_at_250_C": {"equation": "Hf(OtBu)₄ → C₁₆H₃₅HfO₄* + H*, by C–H scission", "doubts": ["Some of these results are doubtful; see the notes after them."], "sort": "scission of one of its C–H bonds", "lengths_at_its_top_Å": {"C–H, parting": 1.56}, "barrier_eV": {"r²SCAN+rVV10": 0.62, "rev-vdW-DF2": 0.66, "optB88-vdW": 0.76, "spread": "0.14 eV (23%)"}, "top_eV": {"r²SCAN+rVV10": -0.62, "rev-vdW-DF2": -0.3, "optB88-vdW": -0.74, "spread": "0.44 eV (71%)"}, "reaction_energy_eV": {"r²SCAN+rVV10": -1.45, "rev-vdW-DF2": -1.03, "optB88-vdW": -1.27, "spread": "0.42 eV (29%)"}, "vibrations": "estimated", "log10_prefactor_per_second_at_250_C": 12.6, "notes_on_the_results": {"doubts": ["By r²SCAN+rVV10 at 250 °C its H could return within a second, so its rate holds only if that H is carried off.", "Its saddle wasn't followed down to the reactants and the products.", "The search moved inhibitors by up to 2.9 Å across the face, and the energies include that. No barrier to those moves was calculated, so the layer may block more than this shows."]}}, "log10_rate_of_the_fastest_reaction_per_site_per_second": {"r²SCAN+rVV10": [3.8, 2.5, 1.4], "rev-vdW-DF2": [0.5, -0.5, -1.1], "optB88-vdW": [4.1, 3.6, 2.4], "spread": [3.6, 4.1, 3.5]}, "other_reactions": [{"equation": "Hf(OtBu)₄ → Hf(OtBu)₃* + OtBu*", "doubts": ["Some of these results are doubtful; see the notes after them."], "r²SCAN+rVV10": {"reaction_energy_eV": -0.45}, "notes_on_the_results": {"doubts": ["At 250 °C its product mostly falls back.", "Its saddle wasn't followed down to the reactants and the products."]}}], "notes_on_the_results": {"doubts": ["The search moved inhibitors by up to 2.9 Å across the face, and the energies include that. No barrier to those moves was calculated, so the layer may block more than this shows."]}}, "HfO₂": {"note": "These take the layer as given, though r²SCAN+rVV10 doesn't show it to stay at 350 °C.", "cell": "1.19 nm², with 129 atoms in the slab and its layer, 1×1 k-points and a cutoff of 540 eV", "doubts": ["Some of these results are doubtful; see the notes after them."], "not_searched": ["The clean face's reaction Hf(OtBu)₄ → Hf(OtBu)₃* + OtBu* wasn't searched here."], "whole_molecule": {"held_by": "no bond or hydrogen bond, going by distances", "shortest_distances_Å": {"its H to the face's Hf": 3.2}, "height_of_its_Hf_above_the_undisturbed_layer's_highest_heavy_atom_Å": 0.6, "bader_charge_of_the_bound_molecule_e": 0.0, "binding_energy_eV": {"r²SCAN+rVV10": -1.26, "rev-vdW-DF2": -1.1, "optB88-vdW": -1.69, "HSE06-D3(BJ)": -1.46, "ωB97M-V": -1.43, "spread": "0.59 eV (47%)"}, "vibrations": "estimated", "desorption": {"log10_prefactor_per_second_at_250_C": 20.8, "log10_rate_constant_per_second": {"r²SCAN+rVV10": [7.1, 9.8, 11.5], "rev-vdW-DF2": [9.1, 11.4, 12.9], "optB88-vdW": [2.0, 5.6, 8.1], "HSE06-D3(BJ)": [4.8, 7.9, 9.9], "ωB97M-V": [5.2, 8.2, 10.2], "spread": [7.1, 5.8, 4.8]}}}, "fastest_reaction_by_r²SCAN+rVV10_at_250_C": {"equation": "O–H* + Hf(OtBu)₄ → O–Hf(OtBu)₃* + tBuOH", "doubts": ["Some of these results are doubtful; see the notes after them."], "sort": "exchange of its OtBu with the face's O–H", "lengths_at_its_top_Å": {"O–H, parting": 1.22, "H–O, forming": 1.21, "Hf–O, forming": 2.22}, "barrier_eV": {"r²SCAN+rVV10": 1.53, "rev-vdW-DF2": 1.65, "optB88-vdW": 1.55, "HSE06-D3(BJ)": 1.63, "ωB97M-V": 1.54, "spread": "0.12 eV (8%)"}, "top_eV": {"r²SCAN+rVV10": 0.26, "rev-vdW-DF2": 0.55, "optB88-vdW": -0.14, "HSE06-D3(BJ)": 0.17, "ωB97M-V": 0.12, "spread": "0.69 eV (265%)"}, "reaction_energy_with_the_by_product_in_the_gas_eV": {"r²SCAN+rVV10": -0.33, "rev-vdW-DF2": -0.14, "optB88-vdW": -0.66, "HSE06-D3(BJ)": -0.57, "ωB97M-V": -0.47, "spread": "0.52 eV (158%)"}, "desorption_barrier_of_the_by_product_eV": "The products lie under 0.1 eV higher apart than where the path ended, which may be a strained state.", "vibrations": "calculated and estimated", "log10_prefactor_per_second_at_250_C": 10.0, "notes_on_the_results": {"doubts": ["Other bonds changed too, or an inhibitor was pushed up, and the energies include that."]}}, "log10_rate_of_the_fastest_reaction_per_site_per_second": {"r²SCAN+rVV10": [-10.2, -9.6, -9.2], "rev-vdW-DF2": [-13.7, -12.4, -11.5], "optB88-vdW": [-7.5, -5.8, -6.0], "HSE06-D3(BJ)": [-9.2, -8.7, -8.4], "ωB97M-V": [-8.5, -8.2, -8.0], "spread": [6.2, 6.6, 5.5]}, "other_reactions": [{"equation": "O–[C₃H₉Si]* + Hf(OtBu)₄ → O–Hf(OtBu)₃* + [C₃H₉Si]OtBu, where the inhibitor's group is in square brackets", "doubts": ["Some of these results are doubtful; see the notes after them."], "r²SCAN+rVV10": {"reaction_energy_with_the_by_product_in_the_gas_eV": -0.41}, "notes_on_the_results": {"doubts": ["Its saddle wasn't followed down to the reactants and the products."]}}], "notes_on_the_results": {"doubts": ["The bound precursor comes within 2.7 Å of its periodic image, so its energy includes that contact."]}}}, "comparison": {"about": "These are calculated steps on ideal slabs, and no forecast of whether or where a film grows, even where the methods agree. A rule that we built on such steps called 22 of 50 published cases of selective deposition rightly (44%), where always saying “no selectivity” gets 25. What follows comes from the same states as the rates above. The precursor's uptake is how often an empty site gains it for at least a second. Where the bound molecule stays that long, every collision is assumed to count, less any that a calculated saddle before that state turns back. Otherwise it's the collisions times the chance of its likeliest reaction that leaves its central atom there. It has a range where a product can fall back or carry that atom off, or where the whole molecule, if it ignored its neighbours, would fill most sites but leaves within a second, as the further step that uses that state up takes a second or no time. Where r²SCAN+rVV10 has a by-product leave within that second, its calculated exit is the further step, and gives no range. By our own criterion the inhibitor stays where a lone molecule takes the layer's form within 100 s at 100 Pa, and then can't return to the gas within a second. A form that loses an H to a metal, or an acidic one to a bare metallic nitride's N or a metal's adsorbed O (whose hop to the metal is assumed), stays instead unless it's over 0.2 eV uphill in free energy, with that H adsorbed or gone as H₂ at 0.1 Pa, and always where we lack the H's energy. The layer is then taken to be complete, unless heat removes one of its molecules, or takes one over the top of a scission on a metal (other than a β hydrogen's), within a second, which may only thin it, and the precursor then has no rate. Nor has it where a form that wouldn't last crosses such a top, or loses one of two fragments other than H, sooner than it returns to the gas. Otherwise, where no form stays the surface is taken to be clean, though a few molecules may still break there, and where only another form does, whose layer wasn't calculated, the precursor has no rate. A layer is full by our own cut-off on what a further molecule gains, and a missing molecule's site is as it was before the inhibitor came. Further bonds, cross-links and reactions of a molecule's leftover ligands are left out, and only a few sorts of loss were searched. A form that has given off a by-product is assumed not to return, though on a hydroxylated oxide it might, by taking a neighbouring OH's proton.", "the_inhibitor's_fate": {"Ru(0001)": {"note": "These leave out a possible way of decomposing, which wasn't searched.", "r²SCAN+rVV10": ["thins or decomposes", "thins or decomposes", "thins or decomposes"], "rev-vdW-DF2": ["thins or decomposes", "thins or decomposes", "thins or decomposes"], "optB88-vdW": ["thins or decomposes", "thins or decomposes", "thins or decomposes"]}, "HfO₂": {"r²SCAN+rVV10": ["stays", "stays", "thins or decomposes"], "rev-vdW-DF2": ["stays", "stays", "thins or decomposes"], "optB88-vdW": ["stays", "stays", "thins or decomposes"], "HSE06-D3(BJ)": ["stays", "stays", "thins or decomposes"], "ωB97M-V": ["stays", "stays", "stays"]}}, "log10_of_the_precursor's_uptake_on_Ru(0001)_over_that_on_HfO₂": {"without the inhibitor": {"r²SCAN+rVV10": [0.0, 0.0, 0.0], "rev-vdW-DF2": [0.0, 0.0, 0.3], "optB88-vdW": [0.0, 0.0, 0.0], "spread": [0.0, 0.0, 0.3]}}, "at_250_C": {"the inhibitor": "By r²SCAN+rVV10, on Ru(0001) the inhibitor thins or decomposes, and on HfO₂ it stays. On Ru(0001) heat breaks up a better-held molecule of the layer in very roughly 10^-11 s (C₅H₁₄NSi* → CH₂* + C₄H₁₂NSi*, -0.7 eV), though its fragments may rejoin. What that leaves can differ from the calculated gap. On Ru(0001) H₂O removes a better-held molecule of the layer in about 10^1 s (C₅H₁₄NSi* + H₂O → SiMe₃(NMe₂) + OH*, +0.9 eV), which may only thin it, as it's crowded. What that leaves can differ from the calculated gap. On HfO₂ heat removes a better-held molecule of the layer in about 10^3 s (C₃H₉OSi* + H* → C₃H₁₀OSi, +2.3 eV). What that leaves can differ from the calculated gap. On HfO₂ H₂O removes a better-held molecule of the layer in about 10^-1 s (C₃H₉OSi* + H₂O → C₃H₁₀OSi + OH*, +0.5 eV). What that leaves can differ from the calculated gap. On HfO₂ one more molecule would still lower the free energy, by about 0.8 eV, so a real layer is probably denser, and may block better. The film's own surface is like HfO₂, so in this model further doses of the inhibitor would fare on the film as they do there.", "without the inhibitor": "By r²SCAN+rVV10, on Ru(0001) the precursor binds by 2.9 eV and stays, and is assumed to be taken up at every collision, which is an upper limit, as any barrier on its way in is left out. On HfO₂ the precursor is taken up by reacting (O–H* + Hf(OtBu)₄ → O–Hf(OtBu)₃* + tBuOH), at about 10^4 s⁻¹. Its calculated uptake is within tenfold on the two by all 3 methods. It's over 1 s⁻¹ on both by all 3 methods."}}, "run_times": {"about": "Measured hours of all the calculations that this pair draws on, most of which other records share. A card is a GPU.", "programs": ["dft", "dft", "PET-MAD-S 1.6.0", "dft-python", "simple-dftd3 1.7"], "r²SCAN+rVV10": {"core_hours": 4820.6}, "rev-vdW-DF2": {"core_hours": 274.74}, "optB88-vdW": {"core_hours": 306.46}, "HSE06-D3(BJ)": {"core_hours": 58.94, "card_hours": 0.38}, "ωB97M-V": {"core_hours": 286.21, "card_hours": 1.03}, "searches, and other runs": {"core_hours": 1179.56, "card_hours": 0.38}}}